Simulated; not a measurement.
{"film": "amorphous In₂O₃", "guest": "Ti", "method": "Plane-wave PAW DFT in our DFT code, at Γ, in fixed periodic cells with one added atom of the guest. Many starts were proposed by a learned potential, and r²SCAN found every structure here, with a cutoff of 330 eV, coarse grids and a held total spin. Energies are single points at those structures, with a free spin and the program's search for lower electronic states, in r²SCAN, r²SCAN+rVV10 and PBEsol at 570 eV, and in HSE06 and DD-PBE0 at 510 eV. (The cutoffs are smooth, and the program's warnings quote their upper ends, 10% higher.) Another method may prefer another site, spin or path than r²SCAN's. DD-PBE0 is PBE0 with 1/ε∞ of exact exchange, here 0.23. A full shell with a wide gap was tested for a magnetic state only in r²SCAN. There is no spin–orbit coupling, and no thermal or zero-point term. A cell's highest filled and lowest empty Kohn–Sham levels are given where they lie at the guest, shifted for its images, which can put them outside the gap.", "cells": "The film is modelled by 6 periodic cells, with no surface, which were chosen from 8 for a low energy and a wide gap. First the learned potential PET-MAD-S 1.6 quenched them from the melt at a median rate of about 60 K/ps, with springs to keep hot anions from pairing. r²SCAN, in an earlier build of our DFT code, then aged each by keeping whichever of over 100 local disturbances lowered it, and r²SCAN+rVV10 relaxed it to zero stress. This record uses 2 of them.", "check_against_measurements": "We found no measured energy of solution or charge level to check these against. Ten ions' bonds in silica, two silicate glasses and As₂Se₃ were a mean of 3.7% from those in X-ray absorption, and mostly too long, which missed our mark of 3%. The measured ions have compensating charges nearby, which these lack, and six are in a glass of another composition.", "known_errors": "Cells scatter by a median 0.14 eV, and in 10 trials another seed's first search moved the stablest energy by a mean of 0.15 eV (each about 6% of a typical one), and at worst by 0.65 eV. In cells four times as large, 9 energies at charge +1 moved by a mean of 0.02 eV (about 1%), 16 at +2 by 0.10 eV (2%), and 10 at higher charges by 0.25 eV (5%), and at worst by 0.53 eV. About a tenth of charged sites have a potential that is centred away from the guest, and can be further off. VASP's r²SCAN, at the same structures, differed from 21 energies of solution by a mean of 0.04 eV (1.5%). A search twice as hard found a site over 0.1 eV lower for 16 of 81 charges, and ended that much higher for 3. Real films have rarer and deeper sites, and other defects, than a few small cells do, and their density may differ.", "film_alone": {"atoms_in_a_cell": {"In": 42, "O": 63}, "density_g_per_cm3": 7.13, "r²SCAN_permittivity_at_Γ_as_a_median_of_three_cells": {"static": 15.25, "optical": 4.4}, "gap_at_Γ_eV": {"r²SCAN": 1.14, "r²SCAN+rVV10": 1.1, "PBEsol": 0.56, "HSE06": 2.1, "DD-PBE0": 2.64}}, "definitions": "An energy of solution is that of moving one atom from its own crystal (hcp Ti, relaxed in each semilocal method on a dense mesh), or from the vacuum, to the lowest site found in a cell. Any electrons go to or from the middle of that method's gap. A real contact sets another Fermi level, and each eV higher adds the charge × 1 eV, so a negative energy needn't mean that the metal dissolves. A charge is the whole cell's, and needn't be the guest's oxidation state. Its images are corrected by Kumagai and Oba's scheme. Charges from 0 to +4 were tried. A learned potential relaxed over 100 starts in a cell, in its voids and its bonds, and at each charge r²SCAN relaxed the lowest few and some others. In cell 1 r²SCAN also started from low sites found there for Ge, Pt and Sn. In cell 2 r²SCAN also started from low sites found there for Ru, Ge and Hf. The guest replaces no atom, so a slow reaction with the film could end lower. A charge has values only if r²SCAN leaves no loose electron, hole or spin in the film in at least half of the cells, though the film's own bonds may take up or give a pair of electrons. A level under 0 or over the gap lies in a band. Two of the film's atoms count as bonded up to 0.33 Å over their covalent radii's sum, unless both are Si, Ge, B or P and they share two or more N, O or C neighbours. A bond is listed as broken or made only if their distance also changes by over 0.5 Å, and a metal's contacts with metals, Si or Ge aren't listed.", "stablest_charge_at_mid-gap": {"r²SCAN": "+4", "r²SCAN+rVV10": "+4", "PBEsol": "+4", "HSE06": "+4", "DD-PBE0": "+4"}, "its_mean_energy_of_solution_eV": {"from_its_crystal": {"r²SCAN+rVV10": -9.8, "PBEsol": -9.63}, "from_the_free_atom": {"r²SCAN": -14.21, "r²SCAN+rVV10": -14.67, "PBEsol": -15.45, "HSE06": -14.69, "DD-PBE0": -14.77}}, "references'_moments_μB": {"the_free_atom": {"r²SCAN": 4.0, "r²SCAN+rVV10": 4.0, "PBEsol": 4.0, "HSE06": 2.0, "DD-PBE0": 2.0}}, "methods_agree_on": {"the_sign_from_its_crystal": true, "the_sign_from_the_free_atom": true}, "by_charge": {"+4": {"mean_from_its_crystal_eV": {"r²SCAN+rVV10": -9.8, "PBEsol": -9.63}, "mean_from_the_free_atom_eV": {"r²SCAN": -14.21, "r²SCAN+rVV10": -14.67, "PBEsol": -15.45, "HSE06": -14.69, "DD-PBE0": -14.77}, "r²SCAN_lowest_sites": {"cell 1": {"charge_correction_in_that_eV": 1.16, "film's_bonds_changed": {"broken": {"In–O": 6}, "made": {"In–O": 5}}, "neighbours_Å": "O 1.83, O 1.88, O 1.97, O 2.00, O 2.12, O 2.14", "guest's_Bader_charge_e": 2.29, "cell's_moment_μB": 0, "atoms_within_3.6_Å_of_the_guest_xyz": "O 1.25 0.19 -1.32; O 0.89 0.91 1.39; O 0.93 -1.66 0.51; O -1.33 1.33 -0.68; O -1.35 -1.14 -1.17; O -1.43 -0.50 1.51; In 0.61 -0.98 2.46; In -0.65 0.25 -2.72; In -0.63 2.92 0.47; In -3.04 -0.11 -0.22; In 2.87 -1.29 -0.54; O 1.34 2.99 -0.24; In 0.25 -3.54 -0.25"}, "cell 2": {"from_its_crystal_eV": -11.16, "charge_correction_in_that_eV": 0.72, "film's_bonds_changed": {"broken": {"In–O": 23}, "made": {"In–O": 25}}, "neighbours_Å": "O 1.80, O 1.83, O 1.88, O 1.92, O 2.09", "guest's_Bader_charge_e": 2.3, "cell's_moment_μB": 0, "atoms_within_3.6_Å_of_the_guest_xyz": "O 0.09 -0.66 1.68; O 1.57 0.24 -0.92; O -0.16 -1.70 -0.80; O -1.83 0.43 -0.41; O 0.14 2.08 0.04; In -2.34 -1.59 -0.96; In 1.08 2.19 -1.87; In 1.32 0.16 3.18; O 0.19 2.08 2.79; O 2.79 0.99 1.89; O -0.60 1.67 -3.03; In 1.67 2.87 1.30; In -1.30 -1.96 2.73"}}}}, "charges_with_no_value": {"0": "In r²SCAN an electron lies in the film, away from the guest, in most or all of the cells.", "+1": "In r²SCAN an electron lies in the film, away from the guest, in most or all of the cells.", "+2": "In r²SCAN an electron lies in the film, away from the guest, in most or all of the cells.", "+3": "In r²SCAN an electron lies in the film, away from the guest, in most or all of the cells."}, "notes_on_the_results": {"doubts": ["The search found the cell lower at mid-gap at charge +3, which has no value."]}, "run_times": ["the guest's starting places, by geometry alone, 2 runs: 5 to 6 s each on 4 vCPUs (AMD EPYC 9755).", "relaxations with a learned potential, and not DFT, 20 runs (106 atoms): 3 to 17 s each on one shared H100.", "relaxations at each charge, in r²SCAN at the searches' cutoff, in our DFT code, 2 runs (106 atoms): 60 to 62 s each on one H100.", "relaxations at each charge, in r²SCAN at the searches' cutoff, in our DFT code, 3 runs (106 atoms): 2 to 203 s each on 4 vCPUs (AMD EPYC, AMD EPYC 9755, Intel Xeon).", "single points in r²SCAN, then r²SCAN+rVV10, then PBEsol, with the search for lower states, in our DFT code, 4 runs (105 to 106 atoms): 98 to 228 s each on 8 vCPUs (AMD EPYC, AMD EPYC 9755).", "single points in HSE06, then DD-PBE0, with the search for lower states, in our DFT code, 2 runs (105 atoms): 24 to 28 s each on one H200.", "relaxations of the film with the guest taken out, in r²SCAN at the searches' cutoff, in our DFT code, 2 runs (105 atoms): 137 to 252 s each on 4 vCPUs (AMD EPYC 9755).", "single points in HSE06, then DD-PBE0, with the search for lower states, in our DFT code, 2 runs (106 atoms): 27 to 33 s each on one H100.", "single points in r²SCAN, with the search for lower states, in our DFT code (105 atoms): 70 s on 8 vCPUs (AMD EPYC 9755).", "the free atom in r²SCAN, in our DFT code (1 atoms): 245 s on 8 vCPUs (AMD EPYC).", "the free atom in r²SCAN+rVV10, in our DFT code (1 atoms): 95 s on 8 vCPUs (AMD EPYC).", "the free atom in PBEsol, in our DFT code (1 atoms): 60 s on 8 vCPUs (AMD EPYC).", "the free atom in HSE06, in our DFT code (1 atoms): 80 s on 8 vCPUs (AMD EPYC).", "the free atom in DD-PBE0, in our DFT code (1 atoms): 108 s on 8 vCPUs (AMD EPYC).", "the guest's own crystal, relaxed in r²SCAN, in our DFT code (2 atoms): 14 s on 8 vCPUs (AMD EPYC).", "the guest's own crystal, relaxed in r²SCAN+rVV10, in our DFT code (2 atoms): 18 s on 8 vCPUs (AMD EPYC).", "the guest's own crystal, relaxed in PBEsol, in our DFT code (2 atoms): 10 s on 8 vCPUs (AMD EPYC)."]}